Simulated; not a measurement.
{"formula": "TbN", "space_group": "Fm-3m", "property": "surface energy and band edges", "of": {"face": "(1 0 0)", "termination": "TbN, with TbN at 2.46 Å beneath it as cut"}, "method": {"name": "r²SCAN on a slab, with HSE06 for the band edges that are marked so", "program": "our DFT code", "known_error": "In our tests on ten faces, ionisation energies were on average 0.4 eV off in HSE06 and 0.8 in r²SCAN, and up to 1.1 and 1.7 too low (MgO), and seven faces' affinities 0.3 and 0.4 eV off on average, and up to 0.9 and 1.2; the surface energy is untested."}, "notes": ["The cut breaks 16.5 Tb–N (2.46 Å) bonds per nm², for the two new faces together.", "The band edges leave out the 4f levels of Tb, which may really lie in the gap and set the ionisation energy or the affinity.", "The slab is bare and stoichiometric. A learned potential (PET-OMat) chose its cut and starting positions, from which r²SCAN relaxed it, with its middle held. A reconstruction may have been missed.", "The remaining notes are on the crystal's structure and ground state.", "Tb is calculated as trivalent, with its 4f electrons held in the core, so their moment and levels are left out. Its PAW file is pslibrary's, regenerated with an added f projector that was set by agreement with VASP."], "caution": "The crystal's structure or ground state is in some doubt; see the notes after the results.", "values": {"surface_energy_J_per_m2": 1.11, "ionisation_energy_eV": 3.37, "electron_affinity_eV": 3.06, "ionisation_energy_hse06_eV": 3.68, "electron_affinity_hse06_eV": 2.89, "gap_at_face_eV": 0.31, "tensile_surface_stress_averaged_over_directions_N_per_m": 2.4, "outer_atoms_move_out_from_slab_middle_A": {"Tb": -0.07, "N": -0.12}}, "structure": {"cell": {"a": 4.926}, "sites": [["Tb", "4a", 0, 0, 0], ["N", "4b", 0.5, 0.5, 0.5]], "relaxed_in": "r²SCAN", "starting_structure": "a measured one from the Crystallography Open Database", "slab": {"atoms": 18, "thickness_A": 22.2, "surface_cell": {"a": 3.48, "b": 3.48, "gamma": 90.0}}}, "ground_state": {"method": "r²SCAN", "program": "our DFT code", "energy_above_hull_meV_per_atom": 0, "magnetic_order_without_4f_moments": "none"}, "notes_on_the_results": {"notes": ["The remaining notes are on the crystal's structure and ground state.", "In r²SCAN, a gap as narrow as this crystal's is often half the real one, or less."]}, "run_times": {"this_property": ["The learned potential PET-OMat, first guess at the structure, which DFT may not use (2 atoms): 17 s on 4 vCPUs (Intel Xeon).", "The learned potential PET-OMat, screening and relaxations of candidate slabs, 3 runs (at most 128 atoms): from 21 s (1 face) to 30 s (7 faces) on 16 vCPUs, summing to 73 s.", "Our DFT code, r²SCAN relaxation in a fixed cell (12 atoms, 49 k-points, cell with vacuum, 4 steps): 19 s on 4 vCPUs (Intel Xeon).", "Our DFT code, r²SCAN relaxation in a fixed cell, 5 runs (cell with vacuum): from 8 s (18 atoms, 49 k-points, 3 steps) to 53 s (56 atoms, 16 k-points, 5 steps) on 16 vCPUs (Intel Xeon), summing to 2.5 min.", "Our DFT code, r²SCAN single point, 7 runs: from 7 s (12 atoms, 25 k-points, cell with vacuum) to 40 s (28 atoms, 16 k-points, cell with vacuum) on 4 vCPUs (Intel Xeon), summing to 2.4 min.", "Our DFT code, r²SCAN single point, 5 runs (cell with vacuum): from 13 s (40 atoms, 9 k-points) to 66 s (38 atoms, 36 k-points) on 16 vCPUs, summing to 2.9 min.", "Our DFT code, r²SCAN single point with band energies, 3 runs (cell with vacuum): from 8 s (18 atoms, 81 k-points, bands at 28 k-points) to 89 s (38 atoms, 36 k-points, bands at 26 k-points) on 16 vCPUs (Intel Xeon), summing to 2.4 min.", "Our DFT code, r²SCAN single point with band energies, 2 runs (2 atoms, bands at 1 k-point): 5 s (8×8×8 k-mesh) and 5 s (9×9×9 k-mesh) on 4 vCPUs (Intel Xeon).", "Our DFT code, HSE06 single point with band energies (2 atoms, 8×8×8 k-mesh, bands at 1 k-point): 10 s on 16 vCPUs (AMD EPYC).", "Our DFT code, HSE06 single point, 3 runs (cell with vacuum): from 33 s (12 atoms, 25 k-points) to 18 min (40 atoms, 9 k-points) on 16 vCPUs, summing to 23 min.", "Together these used 8.7 vCPU-hours.", "These runs were for 3 cuts of its faces together."]}}